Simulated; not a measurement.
{"formula": "LaFeAl3", "space_group": "Pm-3m", "property": "plasma frequency and Fermi velocity", "method": {"name": "r²SCAN", "program": "The DFT code and BoltzTraP2 26.3.1", "known_error": "In our tests on 28 metals, its plasma frequencies missed the measured ones by 13% in the median and were mostly too high, most of all in the magnets Fe and FeSn, at 1.7 and 2.6 times the measured."}, "notes": ["BoltzTraP2 interpolated the bands from 256 irreducible k-points. The sums over the Fermi surface are at 300 K, without spin–orbit coupling, averaged over magnetic domains. The plasma frequency is Drude's, unscreened. All electrons are taken to have one mean free path λ, which isn't calculated. Correlations that make electrons heavier are left out.", "These are the figures of the magnetic order that is given, and can change much with that order.", "The remaining notes are on the crystal's structure and ground state.", "r²SCAN puts the magnetic metals Cr, Fe and Co too low in energy beside many of their compounds, so one that has been made can seem unstable, most of all where that element is among its competing phases.", "r²SCAN can give a metal moments that are too large, or that the real one lacks, and can choose the wrong order."], "values": {"plasma_frequency_eV": 2.07, "rms_fermi_velocity_1e5_m_per_s": 3.69, "resistivity_times_mean_free_path_1e-16_ohm_m2": 46.6}, "structure": {"cell": {"a": 4.584}, "sites": [["La", "1a", 0, 0, 0], ["Fe", "1b", 0.5, 0.5, 0.5], ["Al", "3c", 0, 0.5, 0.5]], "relaxed_in": "r²SCAN", "starting_structure": "a calculated one from the Alexandria database"}, "ground_state": {"method": "r²SCAN", "program": "dft", "energy_above_hull_meV_per_atom": 89, "magnetic_order": "antiferromagnetic"}, "notes_on_the_results": {"notes": ["On their own k-mesh, these sums have 0.23 states per eV and atom at the Fermi level."]}, "run_times": {"this_property": ["r²SCAN single point with band energies, 5 runs (10 atoms, 486 k-points, spin-polarised): from 13 s (bands at 50 k-points) to 25 s (bands at 320 k-points) on 16 vCPUs (AMD EPYC), summing to 1.7 min.", "BoltzTraP2, band interpolation and Boltzmann transport, 3 runs (10 atoms, 8 bands): from 3 s (108 irreducible k-points) to 6 s (256 irreducible k-points) on 4 vCPUs (AMD EPYC), summing to 13 s.", "Together these used 28 vCPU-minutes."]}}